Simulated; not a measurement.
{"formula": "BaAgN", "space_group": "C2/m", "property": "optical response and colour of a metal", "method": {"name": "r²SCAN+rVV10", "program": "dft", "known_error": "In our tests on 21 metals, its reflectance near 633 nm missed the measured one by 4 percentage points in the median, but by 19 to 28 in copper, TiN and AuAl₂, and in an earlier test by 38 in VN."}, "notes": ["The spectrum is that of independent particles, without local fields or spin–orbit coupling. The free electrons' damping isn't calculated, but taken as 0.1 eV. The transitions between bands are smeared by 0.1 eV, and their lifetimes, which would smooth peaks and dips, are left out.", "A reflectance is a flat surface's at normal incidence, and the colour is that of its mirror reflection in daylight. They and ε are means over polarisations. The film is free-standing and has that mean ε, and the sunlight is AM1.5G. The sphere is far smaller than the wavelength, and a value for a range is a mean over photon energy. The dip is the lowest clear local minimum from 390 to 750 nm, and its place is only rough.", "r²SCAN+rVV10 puts the filled d bands of Ag too high, so any transitions from them begin too low, in a true metal by some tenths of an eV.", "The lowest plasmon is taken as the first energy at which ε₁ rises through zero with an ε₂ under 2, or under 5 if that zero is sharp. The strongest peak of energy loss can lie far higher."], "values": {"unscreened_plasma_energy_of_free_electrons_eV": 2.92, "least_unscreened_plasma_energy_over_polarisations_eV": 1.93, "polarisation_of_plasmon_and_onset": "in the direction in which the crystal conducts best", "lowest_plasmon_eV": 7.46, "interband_onset_eV": null, "reflectance_percent": {"450 nm": 43, "550 nm": 47, "633 nm": 41, "650 nm": 40}, "permittivity_at_633_nm": {"ε1": 0.9, "ε2": 10}, "dip_in_reflectance": {"wavelength_nm": 670, "reflectance_percent": 40}, "interband_ε2": {"0.5 eV": 35, "0.75 eV": 21, "1 eV": 17, "1.25 eV": 11, "1.5 eV": 8.8, "2 eV": 10, "3 eV": 4.1, "5 eV": 3.3}, "colour_CIELAB": {"L*": 73, "a*": -4, "b*": 2, "C*": 5}, "sunlight_absorbed_by_an_opaque_piece_percent": 52, "daylight_through_a_10_nm_film_percent": 44, "width_of_hyperbolic_range_eV": 0.0, "absorption_of_a_small_sphere_in_water_um2_per_um3": {"400 to 700 nm": 33, "700 to 1350 nm": 11}, "mean_interband_ε2_from_800_to_2500_nm": 17}, "structure": {"cell": {"a": 8.112, "b": 4.486, "c": 7.967, "beta": 105.46}, "sites": [["Ag", "4i", 0.1612, 0, -0.0097], ["Ba", "4i", 0.4128, 0, 0.6932], ["N", "4i", 0.0781, 0, 0.5387]], "relaxed_in": "r²SCAN+rVV10", "starting_structure": "a calculated one from the Alexandria database"}, "ground_state": {"method": "r²SCAN+rVV10", "program": "dft", "energy_above_hull_meV_per_atom": 69, "magnetic_order": "none"}, "notes_on_the_results": {"notes": ["The free electrons' plasma energy is 2.92 eV (3.6 perpendicular to the bc plane, 3.0 along b and 1.9 along c). The plasmon is given for light polarised in the direction in which the crystal conducts best. That polarisation's ε₁ first rises through zero at 3.60 eV, but with an ε₂ of 2.4 that is too damped to count as a plasmon. With such a loss a zero counts only if its width is under a fifth of its energy, and this one's width is 2.79 eV. The lowest zero that is sharp, or has little loss, is the plasmon at 7.46 eV.", "Up to 8 eV, the mean ε₂ of the transitions between bands has local peaks of 5.1 at 4.4 eV and 3.2 at 6.8 eV. For light polarised in the direction in which the crystal conducts best, the ε₂ of the transitions between bands is already over 1 at 0.3 eV, the lowest energy that is looked at, so no onset is given. A clear window, in which it stays under 1 just above the plasmon, is looked for only where the plasmon lies under 5 eV.", "At 633 nm, by axis, ε is −3.4 + 13i along a, 0.76 + 9.7i along b and 5.3 + 7.4i perpendicular to the ab plane. Depending on the polarisation, the reflectance runs from 31 to 53%, a contrast of 22 points.", "Between 0.5 and 5 eV, a small sphere of it in water absorbs with its most prominent peak at 3.16 eV, where its cross-section for each volume is 80 μm² per μm³ and ε is −2.8 + 2.2i for the polarisation that absorbs most. The sphere's plasmon needs ε₁ near −3.5 and a small ε₂.", "From 0.76 eV to 3.64 eV, ε₁ is negative for one polarisation and positive for another, and that is the widest of several such stretches. But to count as hyperbolic it has to be larger in size than ε₂ in both, and no such range is 0.05 eV wide. Within that stretch it comes nearest at 1.33 eV, where ε is −10 + 13i nearly perpendicular to the bc plane and 4.9 + 5.9i at 6° from c."]}, "run_times": {"this_property": ["r²SCAN+rVV10 single point with independent-particle optics (6 atoms, 480 k-points, 240-point k-mesh for the optics, 86 bands, k·p interpolation between the k-points): 74 s on 4 vCPUs (AMD EPYC)."]}}